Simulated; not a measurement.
{"series": "CF3CO* → CCF3* + O* on Ir(111)", "what_changes": "the layer that covers the face", "about": "These values are gathered from the members' own records, and the series may have further members that aren't given here. A pair of members is compared in the methods that have both. The methods disagree on it if two put it in opposite orders, each by more than any stated margin, and it's otherwise too close to tell if one is within that margin. Signs are counted likewise. A percentage is null where the mean size is within the margin. Agreement between methods doesn't show that they're right.", "quantities": [{"quantity": "the top above the reactants, in eV", "methods_and_checks": ["Plane-wave PAW DFT. rev-vdW-DF2 made the structures and vibrations, from starts that learned potentials proposed, and r²SCAN+rVV10, optB88-vdW and RPBE are single points on those structures. optB88-vdW is close kin to rev-vdW-DF2, so their agreement shows little. RPBE has no dispersion, so it binds large fragments too weakly, to the slab and to each other. A star marks what is adsorbed. Energies are electronic, with no zero-point energy unless they say so. PET-MAD ran with D3 dispersion. A covered cell keeps its whole layer, and no barrier to getting through that is counted. Against 15 barriers of small molecules on Ru, Rh, Ir and NiAl, derived from measurements (three are those of functionals that match molecular beams, one of them RPBE), the mean absolute error was 0.41 eV (46% of the mean size) in rev-vdW-DF2, 0.50 (55%) in r²SCAN+rVV10, 0.35 (39%) in optB88-vdW and 0.16 (18%) in RPBE. On average rev-vdW-DF2 put the 7 from the gas 0.56 eV (77%) too low, the 5 splittings on the surface 0.29 eV (31%) too low and the 3 recombinations 0.28 eV (22%) too high. In rev-vdW-DF2, 29 differences between them of over 0.2 eV (0.87 on average) were 58% off, and 86% had the right sign. So rev-vdW-DF2 missed our pass mark (0.2 eV and 25%, with differences under 50% off and 85% right in sign). RPBE met it. Trends between faces are barely tested. No measured case had a halogen, a precursor or a large ligand, or was on Mo or a silicide. That check is of clean faces. Among spectators only two values were checked, water's binding among O on Ru and CO's barrier to burning among O on Rh (with 0.44 of a layer, against the measured 0.5), and the mean absolute error was 0.18 eV (20% of the mean size) in rev-vdW-DF2, 0.33 (37%) in r²SCAN+rVV10, 0.18 (21%) in optB88-vdW and 0.27 (30%) in RPBE. These are too few for a pass."], "members": [{"member": "none", "rev-vdW-DF2": 1.4, "r²SCAN+rVV10": 1.47, "optB88-vdW": 1.46, "RPBE": 1.62}, {"member": "O*, 6 in the cell, or 5.8 a nm²", "note": "Its own record lists doubts.", "rev-vdW-DF2": 1.9, "r²SCAN+rVV10": 1.96, "optB88-vdW": 1.96, "RPBE": 2.14}], "agreement": {"margin": 0.05, "all methods but RPBE": {"on_each_member's_sign": {"agree": 2, "disagree": 0}, "on_each_pair's_order": {"agree": 1, "disagree": 0}}, "all methods": {"on_each_member's_sign": {"agree": 2, "disagree": 0}, "on_each_pair's_order": {"agree": 1, "disagree": 0}}, "r²SCAN+rVV10 against rev-vdW-DF2": {"on_each_member's_sign": {"agree": 2, "disagree": 0}, "on_each_pair's_order": {"agree": 1, "disagree": 0}, "mean_difference": 0.065, "mean_absolute_difference_as_percent_of_the_mean_size": 3.9, "mean_absolute_difference_in_changes_between_members_as_percent_of_their_mean_size": 2.0}, "optB88-vdW against rev-vdW-DF2": {"on_each_member's_sign": {"agree": 2, "disagree": 0}, "on_each_pair's_order": {"agree": 1, "disagree": 0}, "mean_difference": 0.06, "mean_absolute_difference_as_percent_of_the_mean_size": 3.6, "mean_absolute_difference_in_changes_between_members_as_percent_of_their_mean_size": 0.0}, "RPBE against rev-vdW-DF2": {"on_each_member's_sign": {"agree": 2, "disagree": 0}, "on_each_pair's_order": {"agree": 1, "disagree": 0}, "mean_difference": 0.23, "mean_absolute_difference_as_percent_of_the_mean_size": 13.9, "mean_absolute_difference_in_changes_between_members_as_percent_of_their_mean_size": 4.0}}}]}